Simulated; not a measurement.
{"material": "amorphous Sc₀.₆Zr₀.₄O₁.₇ on monolayer WSe₂", "family": "amorphous insulators on monolayer channels", "design": {"channel": "WSe2", "host": "Sc", "guest": "Zr", "share": 0.4, "nitrogen": 0}, "what": "one periodic stack of amorphous Sc₀.₆Zr₀.₄O₁.₇ and monolayer WSe₂, with two interfaces", "formula": "Sc28W12Zr19H8O84Se24", "method": "A stack is periodic, with one perfect trigonal prismatic sheet of 12 formula units between the two faces of a film of the insulator. The film was melted and quenched alone by the learned potential PET-MAD, with every mass set to 25 u, and four hydrogens on each face, which extra anions balance (two H₂O in an oxide). Restraints kept it within 21 Å, the anions apart, and each hydrogen on an anion near its face. That potential, with D3's dispersion, laid the sheet on the film and set the stack's height. Then r²SCAN+rVV10 relaxed its atoms for up to about eight steps at Γ, and r²SCAN at one other k-point lined up the sheet and the film's middle by the potentials at their atoms. The insulator's edges are medians over 6 cells of the glass alone, which PET-MAD quenched and r²SCAN relaxed. They are from PBE0 with 1/ε∞ of exact exchange, in one snapshot of PET-MAD's zero-point and 300 K vibrations. The sheet is cut from the 2H crystal, as r²SCAN+rVV10 relaxes that. Its edges are the free sheet's in HSE06, each moved as spin–orbit coupling moves r²SCAN's. The code is our DFT code, but for the crystal, the spin–orbit shifts and the glass's ε∞, which are VASP's.", "check_against_measurements": {"summary": "This method failed its check, against 20 barriers for holes by photoemission on MoS₂ and WS₂ of one or more layers. A change of insulator was 1.31 eV off (root mean square), where 0.5 was allowed and predicting no change gives 1.28. The values were 1.0 eV off, and the worst, one each of TiO₂ and ZnO, 2.5 eV. Three changes of channel on silica were 0.95 eV off, against 0.57. Six conduction edges by internal photoemission were from 0.4 eV too low to 1.4 eV too high. These figures are from before hydrogen was tethered to the anions in the melt. The channel's gap, which the barrier for electrons subtracts, is unchecked, as are the density, the permittivity and the bonds.", "properties": {}}, "caveats": ["The barriers rest on the dipoles of the film's faces, which the potential and the assumed amount of hydrogen set, and the standard errors leave that out. The potential feels no long-range field, and nothing keeps a film unpolarised. So a stack's barriers are for the film's middle, between faces whose own can differ by 2 eV. An insulator that is grown on a sheet may meet it quite differently, and its screening of the sheet's gap isn't included.", "A stack has a gap if r²SCAN gives it over 0.3 eV at its one k-point. The others are averaged in, and the mean is unsound if they are the majority.", "By our own rule, a cell is partly crystallised if its cations' strongest Bragg peak is over half a perfect crystal's. Glassy ones have 0.15 to 0.4 of it, and some lie between.", "The hybrid's gaps of these glasses can miss those of real films by about 2 eV either way. Silica's is 9.9 eV against a measured 8.9 (Afanas'ev and Stesmans, 2000).", "The quick quench leaves defects in some films, such as molecules of water, or silicon with under four anions."], "this_stack": {"electron_barrier_ev": 1.185, "hole_barrier_ev": 2.688, "r2scan_gap_at_one_k_point_ev": 2.265}, "mean_of_all_stacks": {"electron_barrier_ev": 1.567, "hole_barrier_ev": 2.307, "percent_with_a_gap": 100.0}, "partly_crystallised": false, "strongest_bragg_peak_of_the_cations": 0.297, "closest_pair_across_without_hydrogen": {"atoms": "Se–O", "angstrom": 2.91}, "hydrogens_on_no_anion": 0, "oxygens_with_two_or_more_hydrogens": 0, "quench_ps": 14.4, "structure_from_learned_potential": {"lattice_angstrom": [[11.424, 0.0, 0.0], [-5.712, 9.894, 0.0], [0.0, 0.0, 24.336]], "sites_fractional": [["W", 0.1643, 0.6667, 0.0639], ["Se", 0.8341, 0.3364, 0.9965], ["Se", 0.8314, 0.3339, 0.1322], ["W", 0.3314, 1.0, 0.0623], ["Se", 0.9983, 0.6669, 0.9952], ["Se", 0.9985, 0.668, 0.1324], ["W", 0.1653, 0.1674, 0.0629], ["Se", 0.8312, 0.8333, 0.9956], ["Se", 0.8315, 0.8328, 0.1319], ["W", 0.3316, 0.5002, 0.0629], ["Se", 0.9978, 0.1687, 0.9958], ["Se", 0.9998, 0.1676, 0.132], ["W", 0.4987, 0.8338, 0.0631], ["Se", 0.1651, 0.5013, 0.9954], ["Se", 0.1667, 0.5013, 0.1323], ["W", 0.4987, 0.3334, 0.0622], ["Se", 0.1637, 0.9999, 0.9946], ["Se", 0.1662, 0.0009, 0.1311], ["W", 0.6654, 0.6662, 0.0633], ["Se", 0.3313, 0.3338, 0.9943], ["Se", 0.3327, 0.3335, 0.1307], ["W", 0.8328, 0.0005, 0.0641], ["Se", 0.4989, 0.667, 0.9947], ["Se", 0.4984, 0.6671, 0.1308], ["W", 0.6661, 0.1674, 0.0633], ["Se", 0.3301, 0.8313, 0.9954], ["Se", 0.3327, 0.8349, 0.1307], ["W", 0.8322, 0.5015, 0.064], ["Se", 0.5, 0.166, 0.9937], ["Se", 0.4978, 0.1665, 0.1308], ["W", 0.9983, 0.8334, 0.0635], ["Se", 0.6663, 0.5008, 0.9946], ["Se", 0.6634, 0.4989, 0.1314], ["W", 0.9997, 0.3355, 0.0642], ["Se", 0.6671, 0.9999, 0.9961], ["Se", 0.665, 0.0004, 0.1318], ["O", 0.8379, 0.6214, 0.4417], ["O", 0.0055, 0.4824, 0.5552], ["O", 0.2946, 0.6341, 0.587], ["Zr", 0.3274, 0.6172, 0.6816], ["O", 0.617, 0.7519, 0.8359], ["Sc", 0.7037, 0.9958, 0.6077], ["Sc", 0.5504, 0.5806, 0.3268], ["O", 0.5022, 0.6162, 0.4642], ["Zr", 0.3565, 0.8453, 0.5843], ["Zr", 0.271, 0.1246, 0.8051], ["Sc", 0.6212, 0.8013, 0.507], ["O", 0.2081, 0.0372, 0.4717], ["O", 0.3652, 0.5771, 0.8556], ["O", 0.4703, 0.1998, 0.8352], ["O", 0.329, 0.4249, 0.5394], ["O", 0.8293, 0.051, 0.7981], ["O", 0.2658, 0.7254, 0.812], ["O", 0.4045, 0.01, 0.6347], ["Sc", 0.1996, 0.3081, 0.722], ["Sc", 0.2785, 0.901, 0.4425], ["O", 0.1508, 0.7732, 0.5735], ["Sc", 0.1368, 0.0744, 0.4031], ["O", 0.0443, 0.2132, 0.6639], ["O", 0.4916, 0.3632, 0.4631], ["Sc", 0.9897, 0.7726, 0.3929], ["O", 0.1914, 0.9411, 0.8541], ["Zr", 0.4115, 0.1902, 0.646], ["O", 0.4412, 0.0869, 0.4178], ["O", 0.184, 0.9293, 0.3742], ["O", 0.0626, 0.0732, 0.5651], ["O", 0.3, 0.7737, 0.379], ["O", 0.3504, 0.9563, 0.5202], ["O", 0.4972, 0.1744, 0.7176], ["O", 0.8206, 0.9338, 0.6493], ["Zr", 0.0251, 0.1864, 0.8377], ["O", 0.2888, 0.7753, 0.6746], ["O", 0.4905, 0.9325, 0.8931], ["O", 0.9323, 0.9997, 0.8833], ["O", 0.5817, 0.8997, 0.4448], ["O", 0.2639, 0.6088, 0.4597], ["O", 0.2982, 0.256, 0.3897], ["Zr", 0.7914, 0.9172, 0.3918], ["Sc", 0.0055, 0.0167, 0.6896], ["Zr", 0.7971, 0.3176, 0.5239], ["O", 0.6233, 0.9712, 0.6897], ["Sc", 0.4951, 0.2754, 0.3777], ["O", 0.9806, 0.6179, 0.3534], ["Zr", 0.1194, 0.5824, 0.3983], ["O", 0.8258, 0.1901, 0.4717], ["O", 0.839, 0.8446, 0.7453], ["O", 0.0612, 0.4141, 0.3608], ["O", 0.0726, 0.3069, 0.5652], ["Zr", 0.9639, 0.638, 0.519], ["O", 0.3274, 0.1649, 0.5688], ["O", 0.3009, 0.4355, 0.6522], ["Zr", 0.7282, 0.109, 0.75], ["Sc", 0.4606, 0.7981, 0.8369], ["O", 0.2762, 0.4991, 0.755], ["Zr", 0.9263, 0.4429, 0.7431], ["Zr", 0.341, 0.4202, 0.4404], ["O", 0.7213, 0.6538, 0.6697], ["O", 0.7584, 0.4538, 0.713], ["O", 0.7523, 0.792, 0.4531], ["O", 0.9762, 0.0827, 0.4381], ["Zr", 0.9631, 0.3308, 0.6287], ["O", 0.7564, 0.4809, 0.5305], ["O", 0.7812, 0.347, 0.612], ["Sc", 0.1996, 0.2506, 0.5965], ["Sc", 0.3461, 0.9526, 0.3249], ["O", 0.7906, 0.9337, 0.5471], ["O", 0.0654, 0.5007, 0.6793], ["Zr", 0.188, 0.495, 0.5284], ["Sc", 0.4508, 0.7291, 0.4002], ["O", 0.5384, 0.9893, 0.3443], ["O", 0.8461, 0.2574, 0.699], ["O", 0.1948, 0.1876, 0.8615], ["Sc", 0.6601, 0.5729, 0.4778], ["O", 0.6392, 0.5317, 0.7891], ["O", 0.0994, 0.7312, 0.4544], ["O", 0.4223, 0.1602, 0.308], ["O", 0.6093, 0.1912, 0.5012], ["Sc", 0.6644, 0.7928, 0.6965], ["O", 0.2451, 0.9488, 0.7543], ["Zr", 0.4693, 0.5516, 0.7957], ["Sc", 0.8068, 0.4737, 0.3881], ["O", 0.3819, 0.5354, 0.37], ["Sc", 0.4731, 0.5344, 0.5964], ["Sc", 0.4243, 0.1692, 0.4971], ["O", 0.0407, 0.3315, 0.7766], ["O", 0.0436, 0.8937, 0.6437], ["O", 0.656, 0.6499, 0.556], ["O", 0.3813, 0.3343, 0.7699], ["O", 0.9481, 0.9094, 0.3611], ["O", 0.7217, 0.2661, 0.7918], ["O", 0.5368, 0.9895, 0.7896], ["O", 0.5249, 0.3903, 0.6228], ["Sc", 0.9673, 0.2584, 0.4106], ["O", 0.9081, 0.738, 0.8264], ["Sc", 0.9415, 0.1152, 0.5204], ["O", 0.6294, 0.479, 0.3645], ["Sc", 0.8093, 0.8635, 0.8251], ["O", 0.5089, 0.6954, 0.6425], ["O", 0.681, 0.2782, 0.3856], ["Zr", 0.1669, 0.5043, 0.8269], ["Sc", 0.1209, 0.7725, 0.8], ["Sc", 0.1518, 0.9623, 0.5497], ["O", 0.9084, 0.6458, 0.6072], ["O", 0.541, 0.8839, 0.5621], ["O", 0.285, 0.8808, 0.2547], ["O", 0.6197, 0.7734, 0.35], ["Sc", 0.4089, 0.9591, 0.7181], ["O", 0.2426, 0.1727, 0.6717], ["O", 0.4903, 0.7057, 0.745], ["Zr", 0.7317, 0.4873, 0.6258], ["O", 0.7935, 0.0963, 0.374], ["O", 0.9359, 0.4545, 0.4505], ["O", 0.1429, 0.3431, 0.4603], ["O", 0.762, 0.1866, 0.8917], ["O", 0.823, 0.1739, 0.5758], ["Sc", 0.8108, 0.6513, 0.7436], ["Zr", 0.576, 0.1102, 0.8603], ["O", 0.5223, 0.5306, 0.2513], ["O", 0.01, 0.5419, 0.8142], ["O", 0.9622, 0.8132, 0.5268], ["Sc", 0.081, 0.7406, 0.6538], ["Zr", 0.6387, 0.0996, 0.421], ["O", 0.0998, 0.12, 0.7643], ["Sc", 0.8518, 0.8091, 0.5928], ["Sc", 0.5847, 0.3329, 0.7704], ["O", 0.998, 0.6729, 0.7302], ["O", 0.0804, 0.3538, 0.881], ["H", 0.4961, 0.5615, 0.2195], ["H", 0.6083, 0.0043, 0.3185], ["H", 0.4047, 0.189, 0.2734], ["H", 0.2294, 0.807, 0.231], ["H", 0.1733, 0.9463, 0.8924], ["H", 0.8745, 0.6678, 0.8539], ["H", 0.8333, 0.2768, 0.8833], ["H", 0.9995, 0.9932, 0.9049]]}, "structure_after_r2scan": {"lattice_angstrom": [[11.424, 0.0, 0.0], [-5.712, 9.894, 0.0], [0.0, 0.0, 24.336]], "sites_fractional": [["W", 0.193, 0.6712, 0.0664], ["Se", 0.8623, 0.341, 0.9977], ["Se", 0.8591, 0.3378, 0.1342], ["W", 0.3593, 0.0037, 0.0644], ["Se", 0.0268, 0.6715, 0.9973], ["Se", 0.0261, 0.6717, 0.1348], ["W", 0.1933, 0.172, 0.0648], ["Se", 0.8597, 0.8372, 0.9975], ["Se", 0.859, 0.8374, 0.1341], ["W", 0.3597, 0.5048, 0.0648], ["Se", 0.0262, 0.1731, 0.9972], ["Se", 0.0271, 0.1715, 0.1342], ["W", 0.5264, 0.8389, 0.0646], ["Se", 0.193, 0.5058, 0.997], ["Se", 0.1945, 0.5049, 0.1347], ["W", 0.5265, 0.3383, 0.0641], ["Se", 0.1916, 0.0043, 0.9965], ["Se", 0.1946, 0.0058, 0.1337], ["W", 0.6924, 0.6704, 0.0652], ["Se", 0.359, 0.3385, 0.9956], ["Se", 0.3603, 0.3377, 0.1331], ["W", 0.8598, 0.005, 0.0656], ["Se", 0.5264, 0.6717, 0.996], ["Se", 0.5263, 0.6728, 0.133], ["W", 0.6942, 0.1714, 0.0646], ["Se", 0.3567, 0.8347, 0.9968], ["Se", 0.3612, 0.8396, 0.1338], ["W", 0.8593, 0.5054, 0.0659], ["Se", 0.5274, 0.1706, 0.9953], ["Se", 0.5263, 0.1712, 0.1326], ["W", 0.0267, 0.8381, 0.0659], ["Se", 0.6942, 0.5054, 0.9961], ["Se", 0.691, 0.5034, 0.134], ["W", 0.0274, 0.3394, 0.066], ["Se", 0.6944, 0.0043, 0.9963], ["Se", 0.6928, 0.0051, 0.1337], ["O", 0.8351, 0.6134, 0.4419], ["O", 0.9955, 0.4812, 0.5497], ["O", 0.285, 0.6318, 0.5858], ["Zr", 0.3203, 0.6164, 0.6812], ["O", 0.6096, 0.7517, 0.8335], ["Sc", 0.6978, 0.9952, 0.6057], ["Sc", 0.551, 0.5824, 0.3252], ["O", 0.4972, 0.6167, 0.4636], ["Zr", 0.3503, 0.8438, 0.5842], ["Zr", 0.2619, 0.1241, 0.8066], ["Sc", 0.6183, 0.7997, 0.5058], ["O", 0.1991, 0.0325, 0.4717], ["O", 0.3582, 0.5795, 0.8548], ["O", 0.4636, 0.199, 0.8348], ["O", 0.3237, 0.4257, 0.5383], ["O", 0.8218, 0.0522, 0.7954], ["O", 0.2586, 0.7271, 0.8118], ["O", 0.3951, 0.0082, 0.6341], ["Sc", 0.1942, 0.3071, 0.7218], ["Sc", 0.2708, 0.8974, 0.4425], ["O", 0.1443, 0.7733, 0.5737], ["Sc", 0.1281, 0.0716, 0.403], ["O", 0.0365, 0.2121, 0.6646], ["O", 0.4841, 0.363, 0.4622], ["Sc", 0.982, 0.7691, 0.3928], ["O", 0.1794, 0.9395, 0.8547], ["Zr", 0.4051, 0.1891, 0.6454], ["O", 0.4329, 0.085, 0.4175], ["O", 0.1761, 0.9257, 0.3745], ["O", 0.0579, 0.0754, 0.5648], ["O", 0.2986, 0.7754, 0.3802], ["O", 0.3439, 0.9536, 0.5198], ["O", 0.4911, 0.174, 0.7169], ["O", 0.8135, 0.9335, 0.6482], ["Zr", 0.0155, 0.188, 0.8383], ["O", 0.2818, 0.7749, 0.6746], ["O", 0.4938, 0.9377, 0.8922], ["O", 0.9153, 0.0026, 0.8836], ["O", 0.583, 0.8991, 0.4429], ["O", 0.2574, 0.5924, 0.455], ["O", 0.2897, 0.2531, 0.3911], ["Zr", 0.786, 0.9184, 0.3919], ["Sc", 0.9969, 0.0163, 0.6898], ["Zr", 0.7868, 0.3128, 0.5245], ["O", 0.6169, 0.9713, 0.6877], ["Sc", 0.4871, 0.275, 0.3772], ["O", 0.9759, 0.6174, 0.351], ["Zr", 0.1146, 0.5793, 0.3934], ["O", 0.8167, 0.1875, 0.4721], ["O", 0.8311, 0.8452, 0.7441], ["O", 0.076, 0.4141, 0.358], ["O", 0.0692, 0.3104, 0.567], ["Zr", 0.9578, 0.6399, 0.5198], ["O", 0.3213, 0.1647, 0.5679], ["O", 0.2944, 0.4345, 0.6518], ["Zr", 0.719, 0.1089, 0.7484], ["Sc", 0.455, 0.8006, 0.8359], ["O", 0.2696, 0.4986, 0.7546], ["Zr", 0.9173, 0.4425, 0.7435], ["Zr", 0.3307, 0.4195, 0.4401], ["O", 0.7165, 0.6563, 0.6675], ["O", 0.7513, 0.4548, 0.7117], ["O", 0.7486, 0.7864, 0.4514], ["O", 0.9663, 0.0792, 0.4371], ["Zr", 0.9564, 0.3305, 0.6294], ["O", 0.75, 0.4798, 0.5302], ["O", 0.7747, 0.3457, 0.6114], ["Sc", 0.196, 0.2521, 0.596], ["Sc", 0.3379, 0.9493, 0.325], ["O", 0.7866, 0.9343, 0.5457], ["O", 0.0574, 0.5021, 0.6786], ["Zr", 0.1793, 0.4927, 0.5268], ["Sc", 0.4477, 0.7253, 0.3995], ["O", 0.5335, 0.9926, 0.3431], ["O", 0.8399, 0.2587, 0.6989], ["O", 0.1834, 0.1863, 0.8621], ["Sc", 0.6537, 0.5698, 0.475], ["O", 0.6304, 0.5315, 0.787], ["O", 0.0941, 0.7245, 0.4547], ["O", 0.4107, 0.1565, 0.3081], ["O", 0.5998, 0.19, 0.5014], ["Sc", 0.6561, 0.794, 0.6957], ["O", 0.2367, 0.949, 0.7545], ["Zr", 0.4617, 0.5528, 0.7953], ["Sc", 0.802, 0.4704, 0.3854], ["O", 0.3841, 0.5337, 0.3689], ["Sc", 0.4674, 0.5344, 0.5954], ["Sc", 0.415, 0.1681, 0.4956], ["O", 0.0337, 0.3338, 0.7767], ["O", 0.0352, 0.8926, 0.6432], ["O", 0.6506, 0.649, 0.5549], ["O", 0.3726, 0.3323, 0.7695], ["O", 0.9398, 0.9051, 0.3609], ["O", 0.7159, 0.2688, 0.7906], ["O", 0.5294, 0.9912, 0.7888], ["O", 0.5176, 0.3902, 0.6226], ["Sc", 0.9614, 0.2649, 0.4096], ["O", 0.8973, 0.7386, 0.8257], ["Sc", 0.94, 0.1191, 0.5185], ["O", 0.6259, 0.48, 0.3654], ["Sc", 0.8015, 0.8654, 0.8242], ["O", 0.5015, 0.6942, 0.6418], ["O", 0.6709, 0.2762, 0.3855], ["Zr", 0.1597, 0.5059, 0.8265], ["Sc", 0.1123, 0.7727, 0.8006], ["Sc", 0.1456, 0.9625, 0.5505], ["O", 0.903, 0.6443, 0.6072], ["O", 0.5341, 0.8805, 0.5609], ["O", 0.2678, 0.862, 0.2573], ["O", 0.6161, 0.7738, 0.349], ["Sc", 0.4001, 0.9595, 0.7185], ["O", 0.2361, 0.1727, 0.6708], ["O", 0.4816, 0.7075, 0.7441], ["Zr", 0.7244, 0.4865, 0.6246], ["O", 0.7887, 0.0995, 0.3735], ["O", 0.9343, 0.4399, 0.4392], ["O", 0.1299, 0.3301, 0.4631], ["O", 0.7619, 0.1933, 0.8911], ["O", 0.8194, 0.1744, 0.5756], ["Sc", 0.8026, 0.652, 0.7423], ["Zr", 0.5754, 0.1154, 0.8604], ["O", 0.5177, 0.5204, 0.2511], ["O", 0.0021, 0.5431, 0.8142], ["O", 0.9558, 0.8136, 0.527], ["Sc", 0.0747, 0.7401, 0.6543], ["Zr", 0.6325, 0.0985, 0.4201], ["O", 0.092, 0.1196, 0.7644], ["Sc", 0.844, 0.8083, 0.593], ["Sc", 0.5755, 0.3327, 0.77], ["O", 0.9902, 0.6737, 0.7303], ["O", 0.073, 0.3568, 0.8807], ["H", 0.4743, 0.5307, 0.2193], ["H", 0.6018, 0.9997, 0.318], ["H", 0.3925, 0.187, 0.274], ["H", 0.189, 0.7885, 0.241], ["H", 0.1572, 0.9432, 0.8926], ["H", 0.8632, 0.6701, 0.854], ["H", 0.8339, 0.2855, 0.8862], ["H", 0.9728, 0.993, 0.9099]]}, "definitions": "The barrier for holes is the channel's valence edge less the insulator's, and that for electrons is the insulator's conduction edge less the channel's. By our own rule, the glass's valence edge passes over one filled level for every 20 anions, which in oxides usually puts it 0.2 to 0.7 eV under the highest, and with nitrogen can put it further. Its conduction edge passes over up to as many empty levels that are spread over fewer than ten atoms.", "run_times": ["r²SCAN and HSE06 on the channel in our DFT code, 2 runs (3 to 12 atoms): 24 to 45 s each on 16 vCPUs (AMD EPYC, Intel Xeon).", "melt, quench and vibrations of the glass with PET-MAD, 6 runs (108 atoms): 1,836 to 2,384 s each on 4 vCPUs (AMD EPYC).", "r²SCAN relaxation of the glass in our DFT code, 6 runs (108 atoms): 117 to 609 s each on 16 vCPUs (AMD EPYC, Intel Xeon).", "levels of the glass in our DFT code, once with HSE06 and twice with dielectric-dependent PBE0, 6 runs (108 atoms): 247 to 283 s each on 16 vCPUs (AMD EPYC).", "melt and quench of the film with PET-MAD, 16 runs (139 atoms): 2,027 to 5,339 s each on 4 vCPUs (AMD EPYC).", "relaxation of the sheet on the film with PET-MAD and D3, 16 runs (175 atoms): 503 to 1,194 s each on 4 vCPUs (AMD EPYC).", "r²SCAN+rVV10 relaxation of the stack in our DFT code, 16 runs (175 atoms): 86 to 347 s each on 16 vCPUs (AMD EPYC)."]}